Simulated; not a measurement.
{"formula": "K3PoS2", "space_group": "P-62m", "property": "electric field gradients and quadrupole couplings", "method": {"name": "r²SCAN+rVV10", "program": "dft", "known_error": "In our tests on 74 crystals, none a known magnet or with a U, 83 quadrupole couplings lay typically 10% from the measured ones, but small ones can be far off, and in four salts with nearly degenerate d orbitals Fe's Mössbauer splittings were mostly 1.6 to 3 times too large."}, "notes": ["The gradients are for atoms at rest. Vzz is the tensor's principal value of largest size. A coupling is the size of eQVzz/h, for the isotope's tabulated quadrupole moment Q (Stone, IAEA, INDC(NDS)-0833, 2021). A site's number counts its element's sites in the structure's order.", "Spin–orbit coupling is left out, which can move the gradients at and beside Po. In our tests it moved some heavy elements' by next to nothing, and Bi's in Bi₂Se₃ by over half.", "We haven't compared a gradient at Po with measurement, so the known error doesn't cover it.", "The gradients are those of the magnetic state, whose order, uneven filling of the orbitals or slight distortion can give a site a gradient or an asymmetry that the structure's symmetry forbids. Where it makes a site's atoms differ, the largest is given. An NQR line leaves out the hyperfine field of that order, which would split it.", "The remaining notes are on the crystal's structure and ground state.", "Nearly all the compounds of Po from which the hull is built are copies of like elements' compounds, so a missing competing phase is likelier than usual."], "caution": "Some of these results are doubtful; see the notes after them.", "values": {"sites": {"K1": {"Vzz_1e21_V_per_m2": -1.31, "asymmetry": 0.12, "Vzz_axis": "at right angles to c", "isotope": "39K", "quadrupole_coupling_size_MHz": 1.91, "highest_NQR_line_MHz": 0.955}, "K2": {"Vzz_1e21_V_per_m2": -0.57, "asymmetry": 0.76, "Vzz_axis": "along c", "isotope": "39K", "quadrupole_coupling_size_MHz": 0.826, "highest_NQR_line_MHz": 0.451}, "Po": {"Vzz_1e21_V_per_m2": 155, "asymmetry": 0.0}, "S": {"Vzz_1e21_V_per_m2": 29.0, "asymmetry": 0.0, "isotope": "33S", "quadrupole_coupling_size_MHz": 48.6, "highest_NQR_line_MHz": 24.3}}}, "structure": {"cell": {"a": 8.883, "c": 6.238}, "sites": [["K", "3f", 0.3494, 0, 0], ["K", "3g", 0.6237, 0, 0.5], ["Po", "2e", 0, 0, 0.253], ["S", "4h", "1/3", "2/3", 0.1727]], "relaxed_in": "r²SCAN+rVV10", "starting_structure": "a guess, made by putting other elements into another crystal's structure, with its cell estimated from like compounds, by learned potentials and a fit to DFT's volumes"}, "ground_state": {"method": "r²SCAN+rVV10", "program": "dft", "energy_above_hull_meV_per_atom": 58, "magnetic_order": "ferromagnetic", "kind_of_order_is_decided_in_this_method": false}, "notes_on_the_results": {"notes": ["At Po and S, a coarser mesh of k-points may change the gradient by up to a quarter, or by 0.04 × 10²¹ V/m² where it is small.", "The remaining notes are on the crystal's structure and ground state.", "The magnetic order is undecided, since no order with opposed spins was tried. DFT often gives a metal weak moments that the real one lacks, so this one's may not be real.", "Spin–orbit coupling takes the ground state's density of states at the Fermi level from 0.24 to 0.09 per eV per atom."]}, "run_times": {"this_property": ["r²SCAN+rVV10 single point with electric field gradients, 2 runs (12 atoms, spin-polarised): 45 s (288 k-points) and 97 s (490 k-points) on 16 vCPUs (Intel Xeon)."]}}